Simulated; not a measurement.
{"formula": "Ca2MnTiO6", "space_group": "P2_1/c", "property": "lattice thermal conductivity", "of": {"temperature_K": 600}, "method": {"name": "the phonons' Boltzmann equation with three-phonon, four-phonon and isotope scattering but none by spins, and wave-like tunnelling between branches, on forces from r²SCAN+U", "program": "The DFT code, phono3py 4.13 and FourPhonon 1.3, with our own scripts for the force constants", "known_error": "In our test of r²SCAN near 300 K on 7 crystals with such strongly damped phonons, it was typically a factor of 1.4 from the measured value, and mostly too low. None of those was a metal or a magnet, or held hydrogen."}, "notes": ["The crystal is taken as perfectly ordered, and any mixing of its elements on one kind of site, as in a solid solution, would usually lower the conductivity, and greatly if their masses differ widely.", "The conductivity is a mean over directions, for the perfect lattice as it is at 0 K, whether or not that survives to this temperature.", "The force constants were fitted to the forces in 70 randomly displaced supercells, with Born charges found by perturbation theory with PBEsol+U, on the crystal as relaxed in that, with a U of 3.9 eV on Mn.", "The forces are those of the antiferromagnetic state that was calculated, at 0 K. Heat that the spins carry is left out, and so is their scattering of phonons. That scattering would lower the lattice's part, above all where the spins are disordered. In our test at 300 K, MnF₂, MnO and MnTe, and NiO and Fe₂O₃ with a U, came out at 0.7 to 1.4 times their measured conductivities, but Cr₂O₃ at 3.4 times.", "The strongest bonds set the cubic forces' share, which says little of a loosely held atom.", "The carriers' medians are weighted by the heat that each mode carries, and that of the free path needn't be the product of the other two. These medians follow whichever modes still carry the heat, so more scattering can raise them.", "Branches are counted from the lowest at each wavevector.", "The phonons' mesh has 405 wavevectors, and a listed mode's share of the heat is that of all its equivalent wavevectors together. The modes nearest Γ also stand for the longer waves that the mesh misses, so their shares, and those of the lowest frequencies, depend on the mesh.", "Tunnelling between branches is in the conductivity, and is left out of the shares of the heat and of the medians.", "An element's sites are numbered in the order in which the structure lists them.", "The heat capacity and the diffusivity too are the vibrations' alone.", "Wavevectors q are in the reciprocal axes of the conventional cell.", "The remaining notes are on the crystal's structure and ground state.", "In our tests on oxides, the gap in r²SCAN with a U missed measured ones by 0.5 eV on average, and was about as often too wide as too narrow.", "r²SCAN+U can choose the wrong magnetic order, or give one to a crystal that really has none."], "caution": "Some of these results are doubtful; see the notes after them.", "values": {"conductivity_W_per_m_K": 3.9, "conductivity_by_axis_W_per_m_K": {"a": 3.9, "b": 3.8, "c": 4.0}, "principal_conductivities_W_per_m_K": [3.8, 3.9, 4.1], "isotopically_pure_conductivity_W_per_m_K": 3.9, "conductivity_in_100_nm_grains_W_per_m_K": 3.4, "conductivity_by_axis_within_one_100_nm_grain_W_per_m_K": {"a": 3.4, "b": 3.4, "c": 3.5}, "frequency_below_which_heat_is_carried_in_100_nm_grains_cm-1": {"50%": 103, "90%": 372}, "percent_of_heat_by_the_lowest_three_branches_in_100_nm_grains": 62, "lattice_thermal_diffusivity_mm2_per_s": 1.1, "isochoric_heat_capacity_MJ_per_m3_K": 3.59, "heat_carriers": {"median_free_path_nm": 12, "median_speed_km_per_s": 4.3, "median_lifetime_ps": 3.0, "percent_of_heat_capacity_that_carries_half_the_heat": 0.52}, "frequency_below_which_heat_is_carried_cm-1": {"50%": 96, "90%": 343}, "percent_of_heat_by_frequency_cm-1": {"0 to 50": 14, "50 to 100": 40, "100 to 150": 17, "150 to 200": 5, "200 to 250": 6, "250 to 300": 4, "300 to 350": 4, "350 to 400": 3, "400 to 450": 4, "over 450": 3}, "percent_of_heat_by_branch": {"1": 22, "2": 23, "3": 24, "4": 2, "5": 1, "6": 1, "7 to 60": 28}, "modes_that_carry_the_most_heat": [{"branch": 3, "at": "q = (1/9, 0, 0)", "equivalent_wavevectors": 2, "frequency_cm-1": 76, "speed_km_per_s": 8.6, "lifetime_ps": 7.3, "percent_of_heat": 3.7}, {"branch": 3, "at": "q = (1/9, 0, −1/5)", "equivalent_wavevectors": 2, "frequency_cm-1": 71, "speed_km_per_s": 8.6, "lifetime_ps": 7.5, "percent_of_heat": 3.6}, {"branch": 3, "at": "q = (0, 1/9, 1/5)", "equivalent_wavevectors": 4, "frequency_cm-1": 100, "speed_km_per_s": 8.5, "lifetime_ps": 4.2, "percent_of_heat": 3.3}, {"branch": 3, "at": "q = (0, 1/9, 0)", "equivalent_wavevectors": 2, "frequency_cm-1": 59, "speed_km_per_s": 8.2, "lifetime_ps": 7.7, "percent_of_heat": 3.0}, {"branch": 3, "at": "q = (1/9, 1/9, −1/5)", "equivalent_wavevectors": 4, "frequency_cm-1": 94, "speed_km_per_s": 8.3, "lifetime_ps": 3.4, "percent_of_heat": 2.5}, {"branch": 3, "at": "q = (1/9, 1/9, 0)", "equivalent_wavevectors": 4, "frequency_cm-1": 96, "speed_km_per_s": 8.2, "lifetime_ps": 3.3, "percent_of_heat": 2.4}, {"branch": 1, "at": "q = (1/9, 1/9, 0)", "equivalent_wavevectors": 4, "frequency_cm-1": 50, "speed_km_per_s": 4.4, "lifetime_ps": 11, "percent_of_heat": 2.4}, {"branch": 1, "at": "q = (1/9, 1/9, −1/5)", "equivalent_wavevectors": 4, "frequency_cm-1": 49, "speed_km_per_s": 4.5, "lifetime_ps": 10, "percent_of_heat": 2.2}], "heat_capacity_weighted_anharmonic_linewidth_percent_of_frequency": 4.7, "cubic_forces_at_classical_thermal_displacements_percent_of_harmonic": 19, "four_phonon_percent_of_heat_carrying_phonons_scattering": 14, "tunnelling_percent_of_conductivity": 31}, "structure": {"cell": {"a": 5.31, "b": 5.363, "c": 9.209, "beta": 125.12}, "sites": [["Ca", "4e", 0.2421, 0.0378, 0.7495], ["Mn", "2a", 0, 0, 0], ["Ti", "2d", 0.5, 0, 0.5], ["O", "4e", 0.1715, 0.2159, 0.4635], ["O", "4e", 0.2472, 0.7094, 0.4631], ["O", "4e", 0.3167, 0.0146, 0.2464]], "relaxed_in": "r²SCAN+U (U = 1.7 eV on Mn and 1.4 eV on Ti)", "starting_structure": "a calculated one from the Materials Project"}, "ground_state": {"method": "r²SCAN+U", "program": "dft", "energy_above_hull_meV_per_atom": 0, "magnetic_order": "antiferromagnetic"}, "notes_on_the_results": {"notes": ["The direction of the lowest principal value lies along b.", "The conductivity would be 12% higher without four-phonon scattering, and unchanged in the relaxation-time approximation.", "Our own correction for the longest sound waves, which phono3py's mesh samples poorly, gives 11% of the conductivity.", "The grains' walls are taken to scatter every phonon. The conductivity in grains includes 1.2 W/(m K) of tunnelling, which was calculated again with the walls' scattering added to the modes' widths. The values by axis within one grain include tunnelling.", "Tunnelling isn't calculated again for the mean values without four-phonon scattering and with one isotope of each element, but is held at 1.2 W/(m K).", "By the fitted force constants, the lowest optical mode at Γ is 142 cm⁻¹, with 51% of its kinetic energy on Ca, 23% on O (11% on O1 and 11% on O2), 14% on Ti and 12% on Mn; and the lowest mode of the waves that double the cell, at q = (0, 0, 1/2), is 101 cm⁻¹, moving the atoms mostly along a, with 32% of its kinetic energy on Ca, 29% on O (13% on O1), 21% on Ti and 18% on Mn. A mode can be low because its atoms are heavy, so these shares needn't show which atom is held most loosely.", "At 600 K its phonons are strongly damped. Heat then also shifts their frequencies, which is left out, and can change the value by a third or more.", "A separate calculation of its harmonic spectrum, by frozen waves, found no imaginary mode at its own wavevectors.", "The remaining notes are on the crystal's structure and ground state.", "In rougher runs, whose k-points may differ, another magnetic order lies only 2.5 meV per Mn above the one that is given, and has a gap in r²SCAN+U that is about 0.4 eV wider."]}, "run_times": {"this_property": ["Drawing of randomly displaced supercells: 2 s on 4 vCPUs (AMD EPYC).", "r²SCAN+U single point, 74 runs (spin-polarised): from 13 s (60 atoms, 6 k-points) to 49 s (100 atoms, 2×2×2 k-mesh) on 16 vCPUs, summing to 31 min.", "PBEsol+U single point (20 atoms, 48 k-points, spin-polarised): 5 s on 16 vCPUs (AMD EPYC).", "PBEsol+U single point (20 atoms, 200 k-points, spin-polarised): 68 s on 4 vCPUs (Intel Xeon 6975P-C).", "PBEsol+U relaxation (20 atoms, 48 k-points, spin-polarised, 5 steps): 42 s on 4 vCPUs (Intel Xeon 6975P-C).", "PBEsol+U single point with band energies, 3 runs (20 atoms, 200 k-points, spin-polarised): from 15 s (bands at 15 k-points) to 23 s (bands at 54 k-points) on 16 vCPUs (AMD EPYC), summing to 61 s.", "PBEsol+U DFPT permittivity and Born charges with their ground state (20 atoms, 72 k-points, further k-points of its own for the field's response, spin-polarised): 8 s on one H100 GPU.", "phono3py and FourPhonon, phonon Boltzmann transport with three-phonon scattering and randomly sampled four-phonon processes, after a fit of force constants to given forces (20 atoms, 405 three-phonon q-points): 6.9 min on 16 vCPUs (AMD EPYC).", "Together these used 11 vCPU-hours and 8 s of an H100."]}}